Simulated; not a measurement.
{"formula": "LaCrO3", "space_group": "Imma", "property": "effective masses", "method": {"name": "r²SCAN+U without spin–orbit coupling or phonons, as the bare bands' conductivity masses, averaged over each edge's carriers at 300 K", "program": "The DFT code and BoltzTraP2 26.3.1"}, "notes": ["A carrier's mass is the harmonic mean over directions.", "The distance to the next band is the least at one k-point, among the states within 0.1 eV of the edge.", "The moments are held in their order, which a real crystal may have lost at 300 K. Another order, even of nearly the same energy, can halve or double a heavy mass.", "These masses can depend strongly on the U, and with the same U two codes differed by a quarter in one of our tests. Real carriers in such a crystal may hop as small polarons, which are left out.", "Coordinates of k are in the reciprocal axes of the conventional cell.", "The remaining notes are on the crystal's structure and ground state.", "A measured crystal that otherwise matches it is reported with a distortion to a lower symmetry, which the calculated one lacks.", "In our tests on oxides, the gap in r²SCAN with a U missed measured ones by 0.5 eV on average, and was about as often too wide as too narrow.", "r²SCAN+U can choose the wrong magnetic order, or give one to a crystal that really has none."], "caution": "Some of these results are doubtful; see the notes after them.", "structure": {"cell": {"a": 5.476, "b": 7.748, "c": 5.544}, "sites": [["La", "4e", 0, 0.25, 0.494], ["Cr", "4a", 0, 0, 0], ["O", "4e", 0, 0.25, 0.9265], ["O", "8g", 0.25, 0.0401, 0.25]], "relaxed_in": "r²SCAN+U (U = 1 eV on Cr)", "starting_structure": "a calculated one from the Open Quantum Materials Database"}, "values": {"electron_mass_mₑ": 1.0, "electron_masses_by_direction_mₑ": {"along b": 0.64, "along c": 1.5, "along a": 1.5}, "electron_density_of_states_mass_mₑ": 2.1, "effective_density_of_conduction_states_at_300_K_per_cm3": 7.8e+19, "conduction_bottom_at": "Γ", "distance_to_the_next_conduction_band_of_its_spin_eV": 0.1, "hole_mass_mₑ": 4.4, "hole_masses_by_direction_mₑ": {"along a": 3.3, "along b": 5.1, "along c": 5.4}, "hole_density_of_states_mass_mₑ": 6.0, "effective_density_of_valence_states_at_300_K_per_cm3": 3.7e+20, "valence_top_at": "zone-boundary point k = (0, 1, 0)", "distance_to_the_next_valence_band_of_its_spin_eV": 0.0}, "ground_state": {"method": "r²SCAN+U", "program": "dft", "energy_above_hull_meV_per_atom": 0, "magnetic_order": "antiferromagnetic"}, "notes_on_the_results": {"on_the_method": {"known_error": "We have no test on magnets or on bands as narrow as its holes', whose masses depend strongly on the functional and the U, and whose real carriers often hop as small polarons."}}, "run_times": {"this_property": ["r²SCAN+U single point with band energies, 5 runs (10 atoms, 7×7×7 k-mesh, spin-polarised): from 15 s (bands at 268 k-points) to 30 s (bands at 320 k-points) on 16 vCPUs, summing to 1.8 min.", "BoltzTraP2, band interpolation and Boltzmann transport (10 atoms, 10 bands, 652 irreducible k-points): 11 s on 4 vCPUs (AMD EPYC).", "Together these used 30 vCPU-minutes."]}}